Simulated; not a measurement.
{"formula": "KBaGaF6", "space_group": "P312", "property": "electric field gradients and quadrupole couplings", "method": {"name": "r²SCAN", "program": "dft", "known_error": "In our tests on 74 crystals, 83 quadrupole couplings of various elements lay typically 10% from the measured ones, and within 25% four times in five, though small ones can be far off."}, "notes": ["The gradients are for atoms at rest. Vzz is the tensor's principal value of largest size. A coupling is the size of eQVzz/h, for the isotope's tabulated quadrupole moment Q (Stone, IAEA, INDC(NDS)-0833, 2021).", "The remaining notes are on the crystal's structure and ground state.", "The gap of a halide in r²SCAN is typically 25 to 35% too narrow, by our tests."], "structure": {"cell": {"a": 5.949, "c": 5.185}, "sites": [["K", "1a", 0, 0, 0], ["Ba", "1d", "1/3", "2/3", 0.5], ["Ga", "1e", "2/3", "1/3", 0], ["F", "6l", 0.413, 0.0631, 0.7887]], "relaxed_in": "r²SCAN", "starting_structure": "a calculated one from the Alexandria database"}, "values": {"sites": {"K": {"Vzz_1e21_V_per_m2": 3.19, "asymmetry": 0.0, "isotope": "39K", "quadrupole_coupling_size_MHz": 4.65, "highest_NQR_line_MHz": 2.33}, "Ba": {"Vzz_1e21_V_per_m2": 0.109, "asymmetry": 0.0, "isotope": "137Ba", "quadrupole_coupling_size_MHz": 0.621, "highest_NQR_line_MHz": 0.31}, "Ga": {"Vzz_1e21_V_per_m2": 0.007, "asymmetry": 0.0, "Vzz_axis": "along c", "isotope": "69Ga", "quadrupole_coupling_size_MHz": 0.03, "highest_NQR_line_MHz": 0.015}, "F": {"Vzz_1e21_V_per_m2": 9.0, "asymmetry": 0.17}}}, "ground_state": {"method": "r²SCAN", "program": "dft", "energy_above_hull_meV_per_atom": 72, "magnetic_order": "none"}, "notes_on_the_results": {"notes": ["By Löwdin's projections, Ga's p orbital along the axis of Vzz holds 0.36 electrons, and the two across it 0.38 each on average. These counts move charge from anions to cations, so they compare only between sites with like neighbours, and to about 0.03 electron. In our tests an imbalance of under 0.2 electron followed the gradient poorly."]}, "run_times": {"this_property": ["r²SCAN single point with electric field gradients (9 atoms, 7×7×7 k-mesh): 19 s on 4 vCPUs (Intel Xeon).", "r²SCAN single point (9 atoms, 7×7×7 k-mesh): 24 s on 4 vCPUs (Intel Xeon).", "Together these used 2.9 vCPU-minutes."]}}